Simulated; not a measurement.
{"formula": "Zr2Fe3Ge", "space_group": "P6_3/mmc", "property": "magnetic ground state among collinear orders", "method": {"name": "r²SCAN", "program": "dft", "known_error": "On metals of V to Ni other than oxides and halides in our tests, it told rightly whether a magnet has a net moment or is an antiferromagnet in 82 of 96, made strong magnets' net moments 14% too large on average, and gave moments to 13 of 22 that have no magnetic order."}, "notes": ["The moments are spins alone, and a site's is that within a sphere whose radius is about 0.4 of its atom's shortest bond.", "The polarisation is averaged over about 0.1 eV.", "Moments that are too large can reverse the polarisation's sign, as they do in iron.", "r²SCAN puts the magnetic metals Cr, Fe and Co too low in energy beside many of their compounds, so one that has been made can seem unstable, most of all where that element is among its competing phases.", "In our tests r²SCAN made most magnetic metals' net moments too large, a few by over half. A weak moment can be several times too large, and even a large one may not be real."], "caution": "Some of these results are doubtful; see the notes after them.", "structure": {"cell": {"a": 5.016, "c": 8.313}, "sites": [["Zr", "4f", "1/3", "2/3", 0.0646], ["Fe", "6h", 0.8286, 0.6572, 0.25], ["Ge", "2a", 0, 0, 0]], "relaxed_in": "r²SCAN", "starting_structure": "a calculated one from the Materials Project"}, "values": {"magnetic_order": "ferrimagnetic", "kind_of_order_is_decided_in_this_method": true, "net_moment_μB_per_formula_unit": 4.58, "magnetisation_T": 0.59, "site_moments_μB": {"Zr": -0.65, "Fe": 2.34}, "spin_polarisation_at_fermi_level_percent": 29, "list_of_orders": [{"order": "parallel spins on Fe with Zr opposed", "energy_meV_per_magnetic_atom": 0}, {"order": "spins opposed in none of the Fe–Fe pairs at 2.44 Å, none at 2.58 Å and half at 4.42 Å", "energy_meV_per_magnetic_atom": 10.1}, {"order": "spins opposed in none of the Fe–Fe pairs at 2.44 Å, none at 2.58 Å and all at 4.42 Å", "energy_meV_per_magnetic_atom": 18.8}, {"order": "spins opposed in none of the Fe–Fe pairs at 2.44 Å, 2/3 at 2.58 Å and 2/3 at 4.42 Å", "energy_meV_per_magnetic_atom": 121}]}, "ground_state": {"method": "r²SCAN", "program": "dft", "energy_above_hull_meV_per_atom": 40}, "notes_on_the_results": {"notes": ["By their coarse meshes of k-points, the list's energies can be several meV off.", "This is the lowest state found from 16 collinear starts. The list's distances and energies, per Fe, are from rougher runs with fewer k-points, on the structure relaxed from parallel spins. With the two compared states relaxed and with the full k-points, the best other state whose large spins aren't parallel lies 8.9 meV per Fe higher. The list leaves out further states, from +131 up."]}}